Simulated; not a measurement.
{"material": "amorphous SiO₂/largely crystalline HfO₂ with an oxide layer of 75% Ca and 25% P", "family": "dipole layers between amorphous silica and largely crystalline hafnia", "design": {"dopant": "P", "codopant": "Ca", "share": 75}, "added_cations_1e14_per_cm2": {"Ca": 5.44, "P": 1.81}, "method": "Learned potentials made this structure. NEP89 quenched the two films, and PET-MAD relaxed them, and then, with every mass set to 25 u, melted the middle of the stack at 5000 K, held it at 3200 K for 4.5 ps, cooled it to 1400 K in 9 ps and then to 100 K, and relaxed it. r²SCAN at 500 eV (PAW, Γ point, dipole correction) then relaxed it for up to 12 steps, towards 0.12 eV/Å. Atoms tagged 0 stayed where the potentials put them, and those tagged 2 moved as one body. The undoped stacks' and crystalline oxides' values were calculated beforehand in the DFT code, with the same PAW files. A threshold shift is the vacuum step of a blank, which is the same stack with a layer of HfO₂, less this stack's. In trials with P alone, no chain of bonds joined the silica to the hafnia in 3 of 16 cells. The shift of such a cell is that of two separate faces with the oxide between them, and not of a bonded gate stack.", "check_against_measurements": "This method missed its check: for six elements, differences between mean shifts were 0.32 V off, where 0.25 was allowed and predicting no change gives 0.44. That supports a large change's direction, and not its size. The other quantities are unchecked. No measured shift was compared for Ca. No measured shift was compared for P.", "limits": "There is no silicon channel, gate metal or fixed charge, and the layer was put at the interface by hand. The potentials have no explicit long-range electrostatics. PET-MAD's energies favour large dipoles more than r²SCAN's do, so it probably exaggerates differences between layers. The slab's free faces can set its gap. The melt's height is fixed by an assumed volume for each oxide, which the added thickness mostly repeats.", "note": "This is one small glass. Its step scatters from glass to glass by 0.6 to 1.2 V, depending on the layer, so only the mean of many is a prediction. A state's shares are as the DFT code divides it among the atoms, and another division would give other shares.", "zero_of_the_shifts": "The blank only adds HfO₂ to HfO₂, which should shift nothing, yet its vacuum step lies 0.26 ± 0.05 V from that of the stack with no layer, for an unknown cause. So the zero of these shifts is unsure by about that much, and those from the blank were mostly more negative than the measured ones.", "threshold_shift_of_all_cells_V": {"mean": -0.69, "standard_error": 0.088, "cells": 128, "mean_from_the_stack_with_no_layer": -0.425}, "r2SCAN": {"vacuum_step_hafnia_less_silica_eV": -2.229, "slab_gap_eV": 2.248, "highest_filled_state_shares": {"O": 0.94, "Si": 0.04, "Hf": 0.0, "Ca": 0.02, "P": 0.0}, "lowest_empty_state_shares": {"O": 0.4, "Si": 0.0, "Hf": 0.6, "Ca": 0.0, "P": 0.0}, "threshold_shift_V": 0.939, "largest_force_left_eV_per_angstrom": 0.065, "dopants": {"Ca": {"effective_coordination_number": 4.48, "oxygen_bond_angstrom": 2.316, "share_of_its_oxygens_on_Si": 0.33, "share_of_its_oxygens_on_Hf": 0.62}, "P": {"effective_coordination_number": 3.91, "oxygen_bond_angstrom": 1.541, "share_of_its_oxygens_on_Si": 0.0, "share_of_its_oxygens_on_Hf": 0.75}}, "Si_O_Si_bridges": 46, "oxygens_on_one_Si": 5, "O_O_bonds": 0}, "structure_from_the_learned_potentials": {"cell_angstrom": [10.5, 10.5, 29.0], "elements": "O O O Si O Si Si Si Si O O O Si O O Si O O Si O Si O O Si O Si O Si O Si O O O O O Si O O Si O Si O O O O O O Si O O O O O O O Si O Si Si Si Si O Si O O O O O Si O O O O Hf O Hf Hf O O O O O O O O O Hf Hf O O O Hf O Hf O O O O Hf O Hf O O O Hf O Hf Hf O O O O Hf Hf Hf O Hf Hf O Hf O O O Hf Hf Hf O O O Hf O Hf O O O O O O O O Hf O O O Ca O P O Ca Ca O O Ca O O O Ca O O Ca O P O", "tags": "1010011110010111110000110000100011111101010100100001000111101011010101002212212212222111212111222221221121112122122111121111221212211121211112221111111111111111111", "positions_angstrom": [[1.267, 5.043, 10.804], [8.64, 5.703, 7.576], [2.225, 9.819, 9.218], [5.654, 4.928, 6.766], [6.681, 10.021, 8.876], [5.956, 0.925, 9.156], [0.951, 4.344, 12.232], [3.656, 5.174, 13.004], [0.64, 6.419, 10.145], [6.353, 4.644, 8.213], [8.553, 8.902, 7.458], [1.065, 2.722, 12.236], [1.719, 0.686, 8.557], [8.216, 0.832, 12.045], [7.82, 6.04, 12.054], [9.254, 10.217, 11.506], [4.649, 0.632, 10.108], [0.285, 0.199, 11.864], [2.967, 1.622, 5.988], [2.766, 3.223, 5.677], [8.082, 9.222, 8.955], [2.188, 3.916, 8.046], [7.738, 7.852, 9.734], [1.373, 1.368, 11.43], [8.873, 7.211, 5.429], [7.969, 4.474, 8.423], [9.904, 9.843, 5.417], [2.728, 4.519, 6.631], [1.951, 5.009, 13.331], [0.227, 0.651, 5.958], [0.451, 7.987, 6.799], [4.494, 1.259, 5.495], [9.848, 4.547, 12.438], [9.15, 10.038, 9.891], [8.461, 4.462, 9.97], [2.778, 8.327, 9.443], [1.37, 1.623, 9.843], [6.343, 7.959, 11.853], [8.563, 2.838, 6.035], [2.832, 0.916, 12.004], [8.208, 5.837, 6.006], [6.887, 1.914, 10.055], [2.876, 1.287, 7.582], [5.62, 1.496, 12.322], [8.455, 3.114, 7.649], [5.592, 3.574, 5.901], [4.142, 6.763, 12.591], [9.53, 8.482, 6.245], [0.432, 0.506, 7.574], [6.58, 5.996, 5.958], [1.726, 0.815, 5.296], [1.72, 7.601, 10.448], [4.114, 5.325, 6.892], [0.811, 6.047, 8.585], [7.326, 1.817, 5.62], [8.129, 7.453, 11.263], [4.166, 8.345, 10.259], [4.428, 0.528, 11.74], [5.002, 7.211, 11.154], [1.43, 6.865, 7.333], [7.051, 1.924, 11.679], [1.761, 5.754, 6.182], [8.441, 4.608, 11.607], [9.744, 6.857, 10.775], [8.563, 4.352, 5.35], [3.829, 4.086, 11.871], [5.712, 1.647, 7.734], [5.179, 5.968, 10.236], [5.797, 2.002, 6.163], [8.819, 8.75, 12.186], [2.737, 7.598, 7.963], [9.898, 2.016, 5.654], [8.194, 3.052, 21.891], [9.667, 10.051, 23.275], [4.257, 6.283, 17.72], [9.669, 3.051, 23.275], [1.83, 8.301, 22.172], [6.871, 7.215, 14.78], [0.463, 4.799, 23.643], [2.943, 6.551, 21.888], [6.49, 1.387, 19.66], [5.664, 6.553, 21.694], [8.522, 1.302, 23.704], [3.271, 4.801, 23.702], [8.192, 6.554, 21.891], [4.176, 10.346, 18.058], [5.079, 0.22, 16.19], [5.452, 9.88, 19.512], [0.462, 8.302, 23.646], [6.257, 1.687, 17.022], [5.663, 10.051, 21.694], [5.467, 6.462, 19.462], [1.628, 8.345, 20.017], [0.536, 6.575, 19.682], [0.417, 3.05, 21.687], [5.711, 1.301, 23.65], [2.945, 3.051, 21.887], [8.523, 8.303, 23.704], [4.417, 3.05, 23.278], [6.406, 10.07, 14.81], [7.08, 1.302, 22.179], [3.27, 1.302, 23.701], [6.712, 9.804, 17.843], [4.167, 8.785, 15.44], [7.082, 4.802, 22.177], [8.961, 10.342, 19.111], [2.895, 4.698, 18.221], [0.358, 9.939, 19.587], [0.414, 10.05, 21.688], [4.097, 3.306, 17.503], [0.415, 6.552, 21.689], [8.524, 4.804, 23.703], [8.279, 4.874, 18.351], [7.078, 8.302, 22.181], [1.832, 4.799, 22.172], [1.462, 3.246, 18.077], [5.614, 3.192, 18.836], [5.623, 8.52, 13.966], [6.692, 4.12, 17.445], [4.414, 10.051, 23.278], [4.41, 8.16, 19.58], [9.675, 7.952, 19.392], [1.749, 4.859, 20.026], [7.929, 1.177, 17.942], [1.831, 1.302, 22.171], [9.668, 6.552, 23.275], [4.419, 4.664, 19.655], [5.712, 4.8, 23.648], [0.385, 9.784, 15.036], [4.415, 6.55, 23.278], [5.666, 3.05, 21.693], [8.073, 8.426, 18.348], [9.817, 5.365, 16.968], [6.941, 4.775, 19.94], [3.27, 8.301, 23.7], [7.162, 6.652, 18.035], [0.462, 1.302, 23.643], [8.946, 2.827, 18.594], [9.742, 5.009, 19.732], [6.895, 8.341, 20.041], [0.294, 3.132, 19.545], [2.942, 10.051, 21.888], [8.191, 10.052, 21.891], [5.71, 8.301, 23.653], [9.036, 7.76, 14.474], [4.316, 4.869, 14.456], [10.254, 9.939, 16.397], [1.786, 4.864, 16.19], [3.104, 8.334, 17.636], [5.716, 5.695, 15.97], [0.463, 6.872, 15.344], [9.208, 8.774, 16.603], [2.562, 9.937, 14.078], [0.827, 9.794, 17.535], [1.106, 1.252, 19.988], [7.526, 3.384, 12.159], [3.08, 3.186, 15.295], [9.446, 0.74, 16.572], [3.614, 1.051, 15.218], [3.601, 4.498, 9.712], [1.372, 6.571, 17.766], [0.689, 5.895, 16.449], [4.431, 9.707, 12.66]]}, "structure_after_r2SCAN": {"cell_angstrom": [10.5, 10.5, 29.0], "elements": "O O O Si O Si Si Si Si O O O Si O O Si O O Si O Si O O Si O Si O Si O Si O O O O O Si O O Si O Si O O O O O O Si O O O O O O O Si O Si Si Si Si O Si O O O O O Si O O O O Hf O Hf Hf O O O O O O O O O Hf Hf O O O Hf O Hf O O O O Hf O Hf O O O Hf O Hf Hf O O O O Hf Hf Hf O Hf Hf O Hf O O O Hf Hf Hf O O O Hf O Hf O O O O O O O O Hf O O O Ca O P O Ca Ca O O Ca O O O Ca O O Ca O P O", "tags": "1010011110010111110000110000100011111101010100100001000111101011010101002212212212222111212111222221221121112122122111121111221212211121211112221111111111111111111", "positions_angstrom": [[1.142, 4.96, 10.722], [8.64, 5.703, 7.576], [2.206, 9.813, 9.245], [5.654, 4.928, 6.766], [6.681, 10.021, 8.876], [5.952, 0.92, 9.144], [0.907, 4.312, 12.165], [3.62, 5.105, 12.822], [0.634, 6.396, 10.132], [6.353, 4.644, 8.213], [8.553, 8.902, 7.458], [1.074, 2.691, 12.27], [1.719, 0.686, 8.557], [8.185, 0.825, 12.049], [7.867, 6.039, 12.065], [9.222, 10.206, 11.51], [4.622, 0.64, 10.064], [0.26, 0.186, 11.854], [2.967, 1.622, 5.988], [2.766, 3.223, 5.677], [8.082, 9.222, 8.955], [2.188, 3.916, 8.046], [7.749, 7.818, 9.669], [1.352, 1.35, 11.417], [8.873, 7.211, 5.429], [7.969, 4.474, 8.423], [9.904, 9.843, 5.417], [2.728, 4.519, 6.631], [1.941, 5.051, 13.166], [0.227, 0.651, 5.958], [0.451, 7.987, 6.799], [4.494, 1.259, 5.495], [9.808, 4.488, 12.457], [9.135, 10.042, 9.893], [8.438, 4.451, 9.98], [2.764, 8.309, 9.43], [1.346, 1.627, 9.838], [6.35, 7.878, 11.737], [8.563, 2.838, 6.035], [2.808, 0.87, 11.966], [8.208, 5.837, 6.006], [6.86, 1.914, 10.063], [2.876, 1.287, 7.582], [5.572, 1.464, 12.313], [8.455, 3.114, 7.649], [5.592, 3.574, 5.901], [4.151, 6.686, 12.462], [9.53, 8.482, 6.245], [0.432, 0.506, 7.574], [6.58, 5.996, 5.958], [1.726, 0.815, 5.296], [1.738, 7.558, 10.462], [4.114, 5.325, 6.892], [0.811, 6.047, 8.585], [7.326, 1.817, 5.62], [8.129, 7.433, 11.193], [4.192, 8.274, 10.162], [4.403, 0.488, 11.688], [5.014, 7.134, 11.032], [1.43, 6.865, 7.333], [7.009, 1.902, 11.684], [1.761, 5.754, 6.182], [8.409, 4.572, 11.607], [9.746, 6.869, 10.768], [8.563, 4.352, 5.35], [3.744, 3.986, 11.713], [5.712, 1.647, 7.734], [5.226, 5.868, 10.166], [5.797, 2.002, 6.163], [8.769, 8.731, 12.14], [2.737, 7.598, 7.963], [9.898, 2.016, 5.654], [8.076, 2.673, 21.474], [9.55, 9.672, 22.859], [4.156, 5.93, 17.348], [9.552, 2.672, 22.859], [1.712, 7.922, 21.756], [6.813, 7.06, 14.619], [0.346, 4.42, 23.227], [2.826, 6.172, 21.471], [6.446, 0.998, 19.352], [5.547, 6.174, 21.278], [8.405, 0.923, 23.288], [3.153, 4.422, 23.286], [8.074, 6.175, 21.475], [4.033, 10.058, 17.798], [4.874, -0.003, 15.932], [5.376, 9.522, 19.144], [0.345, 7.923, 23.23], [6.118, 1.39, 16.808], [5.546, 9.672, 21.278], [5.365, 6.084, 19.063], [1.518, 7.963, 19.604], [0.414, 6.188, 19.267], [0.299, 2.671, 21.271], [5.594, 0.922, 23.234], [2.828, 2.672, 21.471], [8.405, 7.924, 23.288], [4.3, 2.671, 22.861], [6.296, 9.946, 14.623], [6.963, 0.923, 21.763], [3.152, 0.923, 23.284], [6.597, 9.456, 17.465], [4.076, 8.572, 15.207], [6.964, 4.423, 21.761], [8.862, 9.963, 18.705], [2.81, 4.312, 17.824], [0.252, 9.554, 19.172], [0.296, 9.671, 21.272], [3.983, 2.913, 17.113], [0.297, 6.173, 21.272], [8.406, 4.425, 23.287], [8.181, 4.507, 17.956], [6.961, 7.924, 21.764], [1.715, 4.421, 21.756], [1.354, 2.874, 17.676], [5.519, 2.797, 18.431], [5.593, 8.369, 13.791], [6.589, 3.778, 17.064], [4.296, 9.672, 22.862], [4.334, 7.796, 19.193], [9.572, 7.572, 18.939], [1.64, 4.48, 19.62], [7.852, 0.803, 17.558], [1.714, 0.923, 21.755], [9.55, 6.173, 22.859], [4.311, 4.292, 19.256], [5.594, 4.422, 23.232], [0.285, 9.459, 14.633], [4.297, 6.171, 22.862], [5.549, 2.671, 21.277], [7.956, 8.056, 17.912], [9.712, 5.089, 16.579], [6.848, 4.408, 19.549], [3.152, 7.922, 23.284], [7.056, 6.279, 17.643], [0.345, 0.923, 23.227], [8.85, 2.462, 18.175], [9.631, 4.626, 19.342], [6.814, 7.963, 19.636], [0.194, 2.749, 19.131], [2.824, 9.673, 21.472], [8.074, 9.673, 21.475], [5.593, 7.922, 23.237], [8.99, 7.306, 14.132], [4.27, 4.682, 14.236], [10.151, 9.597, 15.988], [1.641, 4.478, 15.802], [3.014, 7.992, 17.305], [5.703, 5.43, 15.673], [0.444, 6.587, 15.007], [9.113, 8.433, 16.197], [2.452, 9.632, 13.776], [0.723, 9.453, 17.128], [1.007, 0.868, 19.578], [7.464, 3.375, 12.175], [2.963, 2.919, 14.767], [9.339, 0.394, 16.169], [3.438, 0.789, 14.911], [3.768, 4.308, 9.552], [1.317, 6.202, 17.388], [0.614, 5.564, 16.075], [4.412, 9.602, 12.49]]}, "run_times": ["melt and quench of 2 cells with the learned potential PET-MAD, 64 runs (163 atoms): 2,156 to 5,299 s each on 4 vCPUs (AMD EPYC, Intel Xeon).", "r²SCAN relaxation, 128 runs (163 atoms): 114 to 1,486 s each on 16 vCPUs (AMD EPYC, Intel Xeon).", "HSE06 single point, 4 runs (163 atoms): 415 to 686 s each on 16 vCPUs (AMD EPYC, Intel Xeon)."]}